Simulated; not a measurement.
{"formula": "BaCo2Sn8", "space_group": "Cccm", "property": "orbital make-up of the electronic states", "method": {"name": "r²SCAN, with Löwdin's projections of the states", "program": "our DFT code", "known_error": "In our tests on 61 crystals, our DFT code and VASP agreed within 0.05 eV on a centre and 1 point on a share nine times in ten, but another choice of orbitals often changes a share by 10 to 60% of itself, and typically moves a centre by 0.1 eV, or by 0.3 for an early metal's d and 0.7 for a metal's p."}, "notes": ["Our DFT code projects the states on free atoms' orbitals, made orthogonal by Löwdin's method, and our own script averages over energy, so counts and shares are approximate.", "A shell's centre is the mean energy of the middle 80% of its filled states, over all its element's atoms, and its marks are the means around their 10% and 90% points. Its count includes its share of the bonds, so a formally empty shell has one too.", "Energies are from the Fermi level, and states are counted down to −12 eV, or −17 for Ba 5p, Sn 5s and Sn 5p. A shell may have gaps between its marks, so its centre is a mean and needn't be a level. Weight in a distant band can pull a mark far out, and the centre too.", "Densities of states are of both spins, and are converged to about 5%, except beside narrow peaks and in dips. Those at the Fermi level are averaged over about 0.1 eV, so beside a steep edge they take in its tail.", "The rest of the states lies in shells that aren't named, such as most elements' outer s, or in no orbital, as between the atoms. Most metals' empty p shells aren't projected on, so their neighbours' counts and shares take in part of that weight.", "The empty d shell of Ba is projected on for the shares, and not for the counts.", "The d shell of Ba is wide enough to take in part of the neighbours' states, so its weight at the Fermi level can be too high.", "These states are calculated without spin–orbit coupling, which would split Ba 5p and Sn 5p.", "The remaining notes are on the crystal's structure and ground state.", "r²SCAN puts the magnetic metals Cr, Fe and Co too low in energy beside many of their compounds, so one that has been made can seem unstable, most of all where that element is among its competing phases. r²SCAN puts grey tin, the reference for Sn, about 0.1 eV per atom too far below white tin, the metal (against the real difference in Mehl et al., arXiv:2010.07168). So a metal's formation energy can be about 0.1 eV too high for each Sn atom, as our fit to measured intermetallics also finds, with a wide scatter. That changes its energy above the hull only where elemental Sn is a competing phase."], "structure": {"cell": {"a": 10.371, "b": 15.044, "c": 13.965}, "sites": [["Ba", "8l", 0.0535, 0.1539, 0], ["Co", "16m", 0.0761, 0.3543, 0.3299], ["Sn", "4a", 0, 0, 0.25], ["Sn", "4b", 0, 0.5, 0.25], ["Sn", "8h", 0, 0.208, 0.25], ["Sn", "8k", 0.25, 0.25, 0.3937], ["Sn", "8l", 0.0139, 0.5963, 0], ["Sn", "16m", 0.1834, 0.3479, 0.1631], ["Sn", "16m", 0.2361, 0.0419, 0.3856]], "relaxed_in": "r²SCAN", "starting_structure": "a calculated one from the Materials Project"}, "values": {"filled_shells": {"Ba 5p": {"electrons_per_atom": 6.0, "centre_eV": -14.15, "lower_mark_eV": -14.2, "upper_mark_eV": -13.8}, "Co 3d": {"electrons_per_atom": 8.1, "centre_eV": -1.64, "lower_mark_eV": -3.2, "upper_mark_eV": -0.7}, "Sn 5s": {"electrons_per_atom": 1.5, "centre_eV": -7.12, "lower_mark_eV": -10.0, "upper_mark_eV": -2.7}, "Sn 5p": {"electrons_per_atom": 2.6, "centre_eV": -3.15, "lower_mark_eV": -8.1, "upper_mark_eV": -0.8}}, "states_at_the_fermi_level_per_eV_per_atom": 0.43, "mean_states_per_eV_per_atom_in_ranges_from_the_fermi_level": {"−1.5 to 0 eV": 0.81, "−0.3 to 0 eV": 0.45, "0 to 0.3 eV": 0.4, "0 to 1.5 eV": 0.44}, "shares_at_the_fermi_level_percent": {"Sn 5p": 48, "Co 3d": 30, "Sn 5s": 11, "Ba 5d": 7, "the rest": 4}, "states_at_the_fermi_level_per_eV_per_atom_of_its_element": {"Ba 5d": 0.33, "Co 3d": 0.72, "Sn 5s": 0.064, "Sn 5p": 0.29}}, "ground_state": {"method": "r²SCAN", "program": "our DFT code", "energy_above_hull_meV_per_atom": 37, "magnetic_order": "none"}, "notes_on_the_results": {"notes": ["Within 1.5 eV of the Fermi level the density of states, per eV and atom and averaged over about 0.1 eV, is highest (1.39) at −1.15 eV. It stays above half of that from −2.58 to −0.68 eV, which reaches beyond those 1.5 eV. Within 1.5 eV of the Fermi level it is lowest (0.38) at +0.20 eV."]}, "run_times": {"this_property": ["Our DFT code, r²SCAN single point with density of states, 2 runs (44 atoms, 48 k-points, 320-point k-mesh for the density of states): 6.7 to 6.9 min each on 16 vCPUs (AMD EPYC).", "Of these, the runs added for the analysis of the shells (methods run: r²SCAN) used 1.8 vCPU-hours.", "Of these, the runs added for the analysis of the Fermi level (methods run: r²SCAN) used 1.8 vCPU-hours.", "A calculation may also rest on runs that weren't added for it."]}}